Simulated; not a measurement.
{"formula": "ScZr2Ir", "space_group": "Immm", "property": "plasma frequency and Fermi velocity", "method": {"name": "r²SCAN", "program": "The DFT code and BoltzTraP2 26.3.1", "known_error": "In our tests on 28 metals, its plasma frequencies missed the measured ones by 13% in the median and were mostly too high, most of all in the magnets Fe and FeSn, at 1.7 and 2.6 times the measured."}, "notes": ["BoltzTraP2 interpolated the bands from 1173 irreducible k-points. The sums over the Fermi surface are at 300 K, without spin–orbit coupling. The plasma frequency is Drude's, unscreened. All electrons are taken to have one mean free path λ, which isn't calculated. Correlations that make electrons heavier are left out."], "values": {"plasma_frequency_eV": 4.27, "rms_fermi_velocity_1e5_m_per_s": 4.3, "resistivity_times_mean_free_path_1e-16_ohm_m2": 12.7, "lowest_plasma_frequency_eV": 3.37, "highest_plasma_frequency_eV": 5.43, "resistivity_times_mean_free_path_along_best_axis_1e-16_ohm_m2": 8.33, "resistivity_times_mean_free_path_along_worst_axis_1e-16_ohm_m2": 20.9}, "structure": {"cell": {"a": 3.415, "b": 4.835, "c": 9.859}, "sites": [["Sc", "2a", 0, 0, 0], ["Zr", "4j", 0.5, 0, 0.2841], ["Ir", "2c", 0.5, 0.5, 0]], "relaxed_in": "r²SCAN", "starting_structure": "a calculated one from the Alexandria database"}, "ground_state": {"method": "r²SCAN", "program": "dft", "energy_above_hull_meV_per_atom": 86, "magnetic_order": "none"}, "notes_on_the_results": {"notes": ["The plasma frequency is 5.43 eV along a, 3.70 along b and 3.37 along c, with a root mean square of 4.27. On their own k-mesh, these sums have 0.77 states per eV and atom at the Fermi level.", "The resistivity times λ is 8.33 × 10⁻¹⁶ Ω m² along a, 14.7 along b and 20.9 along c, with a harmonic mean of 12.7."]}, "run_times": {"this_property": ["r²SCAN single point with band energies, 4 runs (4 atoms, 540 k-points): from 10 s (bands at 159 k-points) to 15 s (bands at 320 k-points) on 4 vCPUs, summing to 52 s.", "r²SCAN single point with band energies (4 atoms, 540 k-points, bands at 1,173 k-points): 8 s on 16 vCPUs (AMD EPYC).", "BoltzTraP2, band interpolation and Boltzmann transport, 3 runs (4 atoms, 4 bands): from 6 s (159 irreducible k-points) to 14 s (1,173 irreducible k-points) on 4 vCPUs (AMD EPYC), summing to 26 s.", "Together these used 7.3 vCPU-minutes."]}}